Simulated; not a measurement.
{"formula": "VCoSn", "space_group": "F-43m", "property": "phonon spectrum", "method": {"name": "harmonic phonons by finite displacements in r²SCAN", "program": "The DFT code for the forces and phonopy 4.13 for the interpolation, with our own scripts for the force constants and sums", "known_error": "In our tests of r²SCAN on insulators without moments, the highest optical frequency at Γ, without any longitudinal shift, was typically 1.3% from the measured one (91 crystals) and the entropy at 298 K 1.2% (62), with nine in ten within about 6 and 4%, but one soft polar mode was 30% too low."}, "notes": ["The force constants are from frozen waves at 6 distinct wavevectors, on a superlattice that is at least 11 Å across.", "The LO–TO splitting is from Born charges and ε∞ found by perturbation theory with r²SCAN.", "The optical frequencies at Γ are without the shift of the longitudinal modes.", "The sums over the modes are given whether or not the crystal survives to each temperature, and leave out anharmonicity and thermal expansion.", "An instability between the calculated wavevectors could be missed, as could a weak one to a uniform strain.", "The Debye temperature is that of a Debye spectrum with the same mean frequency, and can lie far from the usual one, which rests on the sound waves.", "The dispersion's lines are in the reciprocal axes of the conventional cell, and run from Γ up to the wave that doubles the primitive cell. A point with * is interpolated, which is least sure for the lowest branches, and can make a real mode imaginary. At ζ = 0 the longitudinal modes have their shift for that direction.", "The values leave out spin–orbit coupling.", "The remaining notes are on the crystal's structure and ground state.", "r²SCAN puts the magnetic metals Cr, Fe and Co too low in energy beside many of their compounds, so one that has been made can seem unstable, most of all where that element is among its competing phases.", "In an intermetallic compound, boride, carbide or silicide of a transition metal, the gap in r²SCAN can be too wide as well as too narrow."], "values": {"has_imaginary_modes": false, "highest_frequency_cm-1": 330, "optical_frequencies_at_gamma_cm-1": [227, 227, 227, 266, 266, 266], "highest_longitudinal_frequency_at_gamma_cm-1": 330, "frequencies_at_zone_boundary_cm-1": {"X": [75, 75, 124, 252, 252, 261, 261, 277, 290], "L": [119, 119, 175, 215, 215, 237, 261, 261, 305]}, "dispersion_cm-1": {"(ζ, 0, 0)": {"ζ = 0": [0, 0, 0, 227, 227, 232, 266, 266, 330], "ζ = 1/4*": [35, 35, 85, 221, 233, 233, 264, 264, 328], "ζ = 1/2": [60, 60, 152, 202, 244, 244, 260, 260, 322], "ζ = 3/4*": [72, 72, 140, 240, 251, 251, 259, 259, 309], "ζ = 1": [75, 75, 124, 252, 252, 261, 261, 277, 290]}, "(ζ, ζ, 0)": {"ζ = 0": [0, 0, 0, 227, 227, 232, 266, 266, 330], "ζ = 1/4*": [55, 67, 106, 218, 227, 238, 263, 265, 323], "ζ = 1/2": [95, 114, 159, 209, 215, 258, 263, 272, 303], "ζ = 3/4*": [98, 101, 137, 234, 236, 259, 260, 283, 290], "ζ = 1": [75, 75, 124, 252, 252, 261, 261, 277, 290]}, "(ζ, ζ, ζ)": {"ζ = 0": [0, 0, 0, 227, 227, 232, 266, 266, 330], "ζ = 1/8*": [38, 38, 69, 226, 226, 232, 265, 265, 327], "ζ = 1/4*": [76, 76, 127, 223, 223, 232, 264, 264, 320], "ζ = 3/8*": [106, 106, 164, 218, 218, 234, 262, 262, 311], "ζ = 1/2": [119, 119, 175, 215, 215, 237, 261, 261, 305]}}, "density_of_states": {"bin_width_cm-1": 20, "percent_of_modes": [0, 0, 1, 4, 8, 8, 5, 7, 1, 0, 8, 13, 13, 20, 6, 6, 1]}, "mean_frequency_cm-1": 208, "mean_frequency_by_element_cm-1": {"V": 227, "Co": 236, "Sn": 160}, "debye_temperature_of_the_mean_frequency_K": 398, "widest_gap_cm-1": 27, "branch_groups": [{"branches": 3, "range_cm-1": [0, 175], "kinetic_energy_percent": {"Sn": 68, "Co": 19, "V": 13}}, {"branches": 6, "range_cm-1": [202, 330], "kinetic_energy_percent": {"V": 43, "Co": 41, "Sn": 16}}], "zero_point_energy_meV_per_atom": 38.6, "vibrational_free_energy_meV_per_atom": {"50 K": 38, "100 K": 36, "200 K": 21, "298 K": -3, "600 K": -120, "1000 K": -334}, "vibrational_entropy_J_per_K_mol_atoms": {"50 K": 2.0, "100 K": 7.8, "200 K": 19.6, "298 K": 28.2, "600 K": 44.8, "1000 K": 57.4}, "isochoric_heat_capacity_J_per_K_mol_atoms": {"50 K": 4.6, "100 K": 12.8, "200 K": 20.5, "298 K": 22.8, "600 K": 24.4, "1000 K": 24.7}, "isochoric_specific_heat_at_298_K_J_per_g_K": 0.299, "mean_on_site_force_constant_N_per_m": {"V": 164, "Co": 211, "Sn": 217}, "rms_displacement_along_one_axis_at_298_K_Å": {"V": 0.07, "Co": 0.069, "Sn": 0.069}, "rms_displacement_along_one_axis_at_0_K_Å": {"V": 0.041, "Co": 0.038, "Sn": 0.033}}, "structure": {"cell": {"a": 5.762}, "sites": [["V", "4a", 0, 0, 0], ["Co", "4c", 0.25, 0.25, 0.25], ["Sn", "4b", 0.5, 0.5, 0.5]], "relaxed_in": "r²SCAN", "starting_structure": "a calculated one from the Alexandria database"}, "ground_state": {"method": "r²SCAN", "program": "dft", "energy_above_hull_meV_per_atom": 11, "magnetic_order": "none"}, "notes_on_the_results": {"notes": ["The zone's boundary is listed only where a wave doubles the cell. The softest mode there has 60% of its kinetic energy on Sn, 24% on Co and 16% on V, and moves the atoms mostly across the wavevector. Sn moves furthest."]}, "run_times": {"this_property": ["r²SCAN single point, 3 runs (3 atoms, 12×12×12 k-mesh): 6 to 20 s each on 4 vCPUs (AMD EPYC), summing to 43 s.", "r²SCAN single point, 12 runs: from 17 s (6 atoms, 864 k-points) to 41 s (12 atoms, 432 k-points) on 16 vCPUs (AMD EPYC), summing to 6.0 min.", "r²SCAN DFPT permittivity and Born charges with their ground state (3 atoms, 8×8×8 k-mesh, further k-points of its own for the field's response): 7 s on 4 vCPUs (AMD EPYC).", "phonopy, phonon spectrum and thermal properties from given force constants (3 atoms): 1 s on 4 vCPUs (Intel Xeon).", "phonopy, phonon density of states from given force constants (3 atoms): 2 s on 4 vCPUs (Intel Xeon).", "phonopy, phonon dispersion from given force constants (3 atoms): 1 s on 4 vCPUs (Intel Xeon).", "Together these used 1.7 vCPU-hours."]}}